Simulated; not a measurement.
{"formula": "CaHBr", "space_group": "Cmcm", "property": "relaxed structure and formation energy", "method": {"name": "r²SCAN+rVV10", "program": "dft", "known_error": "On layered crystals in our tests, it missed measured formation enthalpies by 0.08 eV per atom and volumes by 1.9% on average. Its competing phases and elements may have used any of our builds. Put on one zero, their energies agreed within 0.13 meV per atom in nine of ten, but about one magnetic run in fifty ended in another state."}, "notes": ["A learned potential took the relaxation's first steps, and DFT finished it. No distortion of lower symmetry was looked for, except any that an order of spins or orbitals brings, so the crystal may be unstable against one.", "The hull is built from a list of measured and predicted phases of these elements, in the same method. Most of those were relaxed by a learned potential and then loosely by DFT, which in a few left the potential's cell as it was.", "The formation energy leaves out zero-point energy, which matters with so much hydrogen.", "The formation energy is relative to fcc Ca, H₂ molecules and solid Br₂.", "The gap in r²SCAN+rVV10 is typically 20 to 30% too narrow, by our tests."], "values": {"formation_energy_eV_per_atom": -1.533, "energy_above_hull_meV_per_atom": 17, "cohesive_energy_eV_per_atom": 3.54, "band_gap_eV": 4.67, "gap_is_direct": true, "least_direct_gap_eV": 4.67, "density_g_per_cm3": 3.19, "volume_Å3_per_atom": 20.99, "magnetic_order": "none", "dimensions_of_bonding": 2, "is_polar": false, "nearest_neighbours_Å": {"Ca–H": 2.3, "Ca–Br": 3.01}, "neighbours": {"Ca": "4 H at 2.30 Å and 4 Br at 3.01 Å [CaH₄Br₄ square antiprism]", "H": "4 Ca at 2.30 Å", "Br": "4 Ca at 3.01 Å"}, "shortest_distances_of_other_pairs_Å": {"Ca–Ca": 3.73}, "lowest_mixture_of_other_formulas": [{"formula": "Ca2H3Br", "space_group": "P-3m1", "share_of_atoms": 0.667, "formation_energy_eV_per_atom": -1.114, "structure_is_from": "the Materials Project"}, {"formula": "CaBr2", "space_group": "R-3m", "share_of_atoms": 0.333, "formation_energy_eV_per_atom": -2.298, "structure_is_from": "Alexandria"}], "energy_above_that_mixture_meV_per_atom": -24}, "measured": ["Measured on CaHBr (PbFCl type, P4/nmm): density 3.41 g/cm³.", "Measured on CaHBr (PbClF type, P4/nmm): density 3.38 g/cm³ (298 K).", "Measured on CaHBr (P4/nmm): volume 19.62 Å³/atom (diffraction)."], "structure": {"cell": {"a": 3.79, "b": 17.481, "c": 3.801}, "sites": [["Ca", "4c", 0, 0.1759, 0.25], ["H", "4c", 0, 0.7501, 0.25], ["Br", "4c", 0, 0.4018, 0.25]], "relaxed_in": "r²SCAN+rVV10", "before_relaxation": {"source": "a calculated one from the Alexandria database", "space_group": "Cmcm", "cell": {"a": 3.817, "b": 18.34, "c": 3.823}, "sites": [["Ca", "4c", 0, 0.1788, 0.25], ["H", "4c", 0, 0.75, 0.25], ["Br", "4c", 0, 0.3964, 0.25]]}}, "notes_on_the_results": {"notes": ["Through its 4 H and 4 Br, Ca shares faces with 4 Ca, edges with 4 Ca, and corners with 4 Ca.", "The strongest bonds, judged by their lengths, form layers, and the shortest contact between those is Br–Br at 3.93 Å.", "The crystal lies 17 meV per atom above another structure of this formula, a measured one (COD 9009166) in space group P4/nmm. That structure has a formation energy of −1.551 eV per atom and 19.3 Å³ per atom, and is listed with 6 atoms in its primitive cell. On its own mesh of k-points, that structure's gap is 4.5 eV in r²SCAN+rVV10.", "The CaBr₂ in the mixture lies 7 meV per atom below a measured form, which is in space group Pnnm (COD 4031227).", "No moments survive from a start with parallel spins.", "The band gap is direct, at Γ. The valence bands are as high at a point near k = (0.03, 0.92, 0.07), to within 0.01 eV. Here k is in the reciprocal axes of the conventional cell."]}, "run_times": {"relaxation_and_ground_state": ["The learned potential PET-MAD, first guess at the structure, which DFT may not use (6 atoms): 14 s on 4 vCPUs (Intel Xeon).", "r²SCAN+rVV10 single point (6 atoms, 72 k-points, spin-polarised): 6 s on 4 vCPUs (Intel Xeon).", "r²SCAN+rVV10 relaxation (6 atoms, 72 k-points, 7 steps): 10 s on 4 vCPUs (Intel Xeon).", "r²SCAN+rVV10 relaxation (6 atoms, 360 k-points, 2 steps): 4 s on 16 vCPUs (Intel Xeon).", "r²SCAN+rVV10 single point with band energies, 3 runs (6 atoms, 72 k-points): from 5 s (bands at 15 k-points) to 8 s (bands at 99 k-points) on 4 vCPUs (Intel Xeon), summing to 18 s.", "Together these used 4.3 vCPU-minutes."]}}